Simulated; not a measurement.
{"formula": "La4Ni3FeO12", "space_group": "P-1", "property": "magnetic ground state among collinear orders", "method": {"name": "r²SCAN+U (U = 2.4 eV on Ni and 2.5 eV on Fe)", "program": "dft", "known_error": "On oxides and halides with a U in our tests, it told rightly whether a magnet has a net moment or is an antiferromagnet in 158 of 184, missed measured ordered moments by 0.3 μB on average, and gave an order to 10 of 11 that really have none. Its competing phases and elements may have used any of our builds. Put on one zero, their energies agreed within 0.13 meV per atom in nine of ten, but about one magnetic run in fifty ended in another state."}, "notes": ["The moments are spins alone, and a site's is that within a sphere whose radius is about 0.4 of its atom's shortest bond.", "A label such as Ni1 counts that element's sites, in the structure's order.", "The polarisation is averaged over about 0.1 eV."], "caution": "Some of these results are doubtful; see the notes after them.", "values": {"magnetic_order": "ferromagnetic", "kind_of_order_is_decided_in_this_method": true, "net_moment_μB_per_formula_unit": 8.0, "magnetisation_T": 0.4, "site_moments_μB": {"Ni1": 1.24, "Ni2": 1.35, "Fe": 3.65, "O1": 0.04, "O2": -0.05, "O3": -0.06, "O4": 0.04, "O5": -0.05, "O6": 0.04}, "spin_polarisation_at_fermi_level_percent": 100, "whole_band_gap_of_the_insulating_spin_eV": 2.71, "list_of_orders": [{"order": "parallel spins", "energy_meV_per_magnetic_atom": 0}, {"order": "spins opposed in 1/6 of the Fe–Ni2 pairs at 3.86 Å, 1/4 of the Ni1–Ni2 pairs at 3.87 Å, none at 3.88 Å and half of the Ni1–Ni1 pairs at 5.43 Å", "energy_meV_per_magnetic_atom": 28}, {"order": "spins opposed in 1/3 of the Fe–Ni2 pairs at 3.86 Å, half of the Ni1–Ni2 pairs at 3.87 Å, none at 3.88 Å and all of the Ni1–Ni1 pairs at 5.43 Å", "energy_meV_per_magnetic_atom": 90}]}, "structure": {"cell": {"a": 5.432, "b": 5.429, "c": 9.495, "alpha": 90.89, "beta": 106.21, "gamma": 118.99}, "sites": [["La", "2i", 0.245, 0.1208, 0.3689], ["La", "2i", 0.2538, 0.6271, 0.8807], ["Ni", "1a", 0, 0, 0], ["Ni", "2i", 0.4982, 0.748, 0.2506], ["Fe", "1g", 0, 0.5, 0.5], ["O", "2i", 0.1888, 0.5967, 0.3473], ["O", "2i", 0.1983, 0.1059, 0.8488], ["O", "2i", 0.2423, 0.3991, 0.0988], ["O", "2i", 0.245, 0.9016, 0.5953], ["O", "2i", 0.3081, 0.934, 0.1251], ["O", "2i", 0.3066, 0.4337, 0.6223]], "relaxed_in": "r²SCAN+U (U = 2.4 eV on Ni and 2.5 eV on Fe)", "starting_structure": "a calculated one from the Materials Project"}, "ground_state": {"method": "r²SCAN+U", "program": "dft", "energy_above_hull_meV_per_atom": 2}, "notes_on_the_results": {"notes": ["By their coarse meshes of k-points, the list's energies can be several meV off.", "The pairs that O bridges at over 140° are Fe–O–Ni at 3.86 Å (161 to 162°); and Ni–O–Ni at 3.87 Å (161 to 163°) and 3.88 Å (163°).", "This is the lowest state found from 18 collinear starts. The list's distances and energies, per Ni or Fe atom, are from rougher runs with fewer k-points, on the structure relaxed from parallel spins. The best other state turns over less often than the simplest orders do, as with two layers up and two down, or unevenly, as with one spin in four. Against parallel spins, the lowest of the simplest lies at +68 meV per Ni or Fe atom with the full k-points. The list leaves out further states, from +92 up.", "The electrons with a U may settle in several states, and this is the lowest that a search found in this cell.", "It is a half-metal, with its gap in the minority spin.", "The crystal comes out as a metal with its U, which suits insulators: a U favours moments, and an order of charges or orbitals that would open a gap can be missed."]}}